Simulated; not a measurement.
{"formula": "Cs2PtF6", "space_group": "P-3m1", "property": "lattice thermal conductivity", "of": {"temperature_K": 300}, "method": {"name": "the phonons' Boltzmann equation with three-phonon, four-phonon and isotope scattering, and wave-like tunnelling between branches, on forces from r²SCAN", "program": "The DFT code, phono3py 4.13 and FourPhonon 1.3, with our own scripts for the force constants", "known_error": "In our test of r²SCAN near 300 K on 7 crystals with such strongly damped phonons, it was typically a factor of 1.4 from the measured value, and mostly too low."}, "notes": ["The crystal is taken as perfectly ordered, and any mixing of its elements on one kind of site, as in a solid solution, would usually lower the conductivity, and greatly if their masses differ widely.", "The conductivity is a mean over directions, for the perfect lattice as it is at 0 K, whether or not that survives to this temperature.", "The force constants were fitted to the forces in 100 randomly displaced supercells, with Born charges found by perturbation theory with r²SCAN.", "The strongest bonds set the cubic forces' share, which says little of a loosely held atom.", "The carriers' medians are weighted by the heat that each mode carries, and that of the free path needn't be the product of the other two. These medians follow whichever modes still carry the heat, so more scattering can raise them.", "Branches are counted from the lowest at each wavevector.", "The phonons' mesh has 1,053 wavevectors, and a listed mode's share of the heat is that of all its equivalent wavevectors together. The modes nearest Γ also stand for the longer waves that the mesh misses, so their shares, and those of the lowest frequencies, depend on the mesh. The four-phonon rates are sampled at random, so the lifetime and share of a mode that is scattered mostly that way can be far off.", "Tunnelling between branches is in the conductivity, and is left out of the shares of the heat and of the medians.", "The grains' walls are taken to scatter every phonon. The values by axis within one grain have the bulk crystal's tunnelling.", "Wavevectors q are in the reciprocal axes of the conventional cell.", "The values leave out spin–orbit coupling.", "The remaining notes are on the crystal's structure and ground state.", "In our tests on compounds of Rh, Ir, Pd, Pt or Au with oxygen or a halogen, the gap in r²SCAN was typically 30 to 50% narrower than HSE06's, which may itself be too wide.", "With spin–orbit coupling a gap in r²SCAN is usually too narrow, so it needn't be nearer the real one than the gap without."], "caution": "Some of these results are doubtful; see the notes after them.", "values": {"conductivity_W_per_m_K": 0.87, "conductivity_by_axis_W_per_m_K": {"a": 0.96, "b": 0.96, "c": 0.69}, "isotopically_pure_conductivity_W_per_m_K": 0.87, "conductivity_in_100_nm_grains_W_per_m_K": 0.79, "conductivity_by_axis_within_one_100_nm_grain_W_per_m_K": {"a": 0.87, "b": 0.87, "c": 0.62}, "frequency_below_which_heat_is_carried_in_100_nm_grains_cm-1": {"50%": 39, "90%": 76}, "percent_of_heat_by_the_lowest_three_branches_in_100_nm_grains": 69, "lattice_thermal_diffusivity_mm2_per_s": 0.45, "isochoric_heat_capacity_MJ_per_m3_K": 1.92, "heat_carriers": {"median_free_path_nm": 6.6, "median_speed_km_per_s": 1.3, "median_lifetime_ps": 4.5, "percent_of_heat_capacity_that_carries_half_the_heat": 2.2}, "frequency_below_which_heat_is_carried_cm-1": {"50%": 38, "90%": 73}, "percent_of_heat_by_frequency_cm-1": {"0 to 20": 20, "20 to 40": 37, "40 to 60": 21, "60 to 80": 14, "80 to 100": 2, "100 to 120": 0, "120 to 140": 0, "140 to 160": 0, "160 to 180": 0, "180 to 200": 1, "over 200": 5}, "percent_of_heat_by_branch": {"1": 19, "2": 26, "3": 26, "4": 4, "5": 7, "6": 6, "7 to 27": 12}, "modes_that_carry_the_most_heat": [{"branch": 2, "at": "q = (1/9, 0, 0)", "equivalent_wavevectors": 6, "frequency_cm-1": 11, "speed_km_per_s": 1.6, "lifetime_ps": 33, "percent_of_heat": 3.3}, {"branch": 3, "at": "q = (1/9, 0, 0)", "equivalent_wavevectors": 6, "frequency_cm-1": 20, "speed_km_per_s": 2.9, "lifetime_ps": 10, "percent_of_heat": 3.2}, {"branch": 3, "at": "q = (1/9, 1/9, 1/13)", "equivalent_wavevectors": 12, "frequency_cm-1": 35, "speed_km_per_s": 2.5, "lifetime_ps": 6.7, "percent_of_heat": 2.1}, {"branch": 3, "at": "q = (0, 0, 1/13)", "equivalent_wavevectors": 2, "frequency_cm-1": 12, "speed_km_per_s": 2.3, "lifetime_ps": 42, "percent_of_heat": 2.1}, {"branch": 3, "at": "q = (0, 1/9, 1/13)", "equivalent_wavevectors": 6, "frequency_cm-1": 24, "speed_km_per_s": 2.8, "lifetime_ps": 8.3, "percent_of_heat": 2.0}, {"branch": 3, "at": "q = (1/9, 1/9, 0)", "equivalent_wavevectors": 6, "frequency_cm-1": 33, "speed_km_per_s": 2.6, "lifetime_ps": 9.2, "percent_of_heat": 1.7}, {"branch": 3, "at": "q = (1/9, 0, 1/13)", "equivalent_wavevectors": 6, "frequency_cm-1": 22, "speed_km_per_s": 2.5, "lifetime_ps": 8.4, "percent_of_heat": 1.6}, {"branch": 1, "at": "q = (1/9, 0, 1/13)", "equivalent_wavevectors": 6, "frequency_cm-1": 12, "speed_km_per_s": 1.5, "lifetime_ps": 23, "percent_of_heat": 1.6}], "heat_capacity_weighted_anharmonic_linewidth_percent_of_frequency": 7.8, "that_linewidth_without_four_phonon_scattering_percent": 2.2, "cubic_forces_at_classical_thermal_displacements_percent_of_harmonic": 19, "four_phonon_percent_of_heat_carrying_phonons_scattering": 22, "tunnelling_percent_of_conductivity": 17}, "structure": {"cell": {"a": 6.231, "c": 5.009}, "sites": [["Cs", "2d", "1/3", "2/3", 0.2944], ["Pt", "1a", 0, 0, 0], ["F", "6i", 0.1512, 0.8488, 0.7865]], "relaxed_in": "r²SCAN", "starting_structure": "a calculated one from the Materials Project"}, "ground_state": {"method": "r²SCAN", "program": "dft", "energy_above_hull_meV_per_atom": 0, "magnetic_order": "none"}, "notes_on_the_results": {"notes": ["The conductivity would be 69% higher without four-phonon scattering, and 1% lower in the relaxation-time approximation. The rise without four-phonon scattering is more than those collisions' share suggests, partly since it rests on modes with little other scattering, which are sampled coarsely.", "Our own correction for the longest sound waves, which phono3py's mesh samples poorly, gives 7% of the conductivity.", "Tunnelling isn't calculated again for the mean values without four-phonon scattering, with one isotope of each element and in grains, but is held at 0.15 W/(m K).", "By the fitted force constants, the lowest optical mode at Γ is 59 cm⁻¹, moving the atoms mostly along c, with 100% of its kinetic energy on Cs; and the lowest mode of the waves that double the cell, at A, is 38 cm⁻¹, moving the atoms mostly perpendicular to c, with 40% of its kinetic energy on Pt, 37% on Cs and 23% on F. Under 40 cm⁻¹ the fit can be off by tens of cm⁻¹, and can hide a weak instability.", "At 300 K its phonons are strongly damped. Heat then also shifts their frequencies, which is left out, and can change the value by a third or more.", "A separate calculation of its harmonic spectrum, by frozen waves, found no imaginary mode at its own wavevectors."]}, "run_times": {"this_property": ["Drawing of randomly displaced supercells: 2 s on 4 vCPUs (Intel Xeon).", "r²SCAN single point, 102 runs: from 7 s (27 atoms, 4 k-points) to 26 s (45 atoms, 6 k-points) on 4 vCPUs (AMD EPYC), summing to 23 min.", "r²SCAN single point, 2 runs (45 atoms, 9 k-points): 8 to 12 s each on 16 vCPUs.", "r²SCAN DFPT permittivity and Born charges with their ground state (9 atoms, 80 k-points, further k-points of its own for the field's response): 9 s on 16 vCPUs (AMD EPYC).", "phono3py and FourPhonon, phonon Boltzmann transport with three-phonon scattering and randomly sampled four-phonon processes, after a fit of force constants to given forces (9 atoms, 1,053 three-phonon q-points): 4.8 min on 16 vCPUs (Intel Xeon).", "Together these used 3.0 vCPU-hours."]}}